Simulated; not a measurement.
{"material": "amorphous Y₄₃Hf₂₄Zr₂₃Al₁₀ oxide", "family": "amorphous high-κ oxides", "design": {"base": "Y", "second": "Al", "second_percent": 10, "third": "Hf", "third_percent": 24, "fourth": "Zr", "fourth_percent": 23, "nitrogen": 0}, "nominal_atomic_percent": {"Al": 3.66, "Hf": 8.78, "O": 63.44, "Y": 15.72, "Zr": 8.41}, "method": "One cell of this glass, which learned potentials quenched from the melt and DFT then relaxed. One cell's values scatter about the glass's. Springs kept the hot anions from pairing. So fast a quench leaves more disorder than a real glass has, and the composition may really crystallise or unmix. VASP then calculated the cells in r²SCAN+rVV10 at one k-point, without spin. A cell counts as relaxed if no force is over 0.15 eV/Å. A learned potential proposes how the ions follow a strain or a field, and directions in which it slides are pinned. That can leave one cell's modulus a fifth too high. The moduli are Voigt's averages, an upper bound. Neighbours are counted within 1.32 times the cation's usual distance to its three nearest anions, and their means are over the cations. The mean bond length averages each kind of bond's median. The formation energy is from the elements' crystals and molecules, whose runs had their own cutoff and k-meshes, with no correction. The electrons' responses are plain r²SCAN's. The spectrum is of independent electrons on a finer mesh, with the empty bands raised by HSE06's shift. Tauc's line is fitted where α is 30,000 to 200,000 per cm, and no gap is given where it ends well below the cells' lowest transitions. The index is at 633 nm, from ε∞ in a finite field, with that spectrum's dispersion.", "check_against_measurements": {"summary": "Against measurements on dense films and bulk glasses of oxides and oxynitrides, this method's mean error, and its root-mean-square error in a change, were: density 1% low and 5% (45 cases); Young's modulus 18% low and 21% (29 cases); index 1% high and 3% (34 cases); dielectric constant κ 3% low and 37% (76 cases); Tauc gap 13% low and 23% (31 cases, and 1 with no value). Over amorphous materials of all sorts, they were 1% high and 2% for 50 bond lengths, and 1% high and 13% for 53 coordination numbers. No formation energy or thermal conductivity was compared.", "properties": {"density": {"bar": "met", "least_change_taken_as_resolved": "12%"}, "Young's modulus": {"bar": "missed, with an error in a change of 21% (23% among films), against a bar of 11% and 64% for predicting no change", "least_change_taken_as_resolved": "26%"}, "refractive index": {"bar": "missed, with an error in a change of 4.1% among films, against a bar of 3.5% and 19% for predicting no change", "least_change_taken_as_resolved": "7%"}, "dielectric constant κ": {"bar": "missed, with an error in a change of 37% (45% among films), against a bar of 15% and 90% for predicting no change", "least_change_taken_as_resolved": "57%"}, "Tauc gap": {"bar": "missed, with an error in a change of 23%, against a bar of 9% and 39% for predicting no change", "least_change_taken_as_resolved": "26%"}, "mean bond length": {"bar": "missed, with an error in a change of 2.7% among films, against a bar of 2% and 22% for predicting no change", "least_change_taken_as_resolved": "4%"}, "mean coordination number": {"bar": "missed, with an error in a change of 13% (15% among films), against a bar of 10% and 69% for predicting no change", "least_change_taken_as_resolved": "17%"}}}, "atoms_in_the_cell": {"Al": 4, "Hf": 8, "O": 62, "Y": 16, "Zr": 8}, "density_g_per_cm3": 5.995, "youngs_modulus_gpa": 118.294, "mean_coordination": 6.028, "mean_bond_length_angstrom": 2.185, "formation_energy_ev_per_atom": -3.731, "static_dielectric_constant": 20.503, "refractive_index": 2.013, "tauc_gap_ev": 5.571, "bulk_modulus_gpa": 114.958, "shear_modulus_gpa": 44.522, "electronic_dielectric_constant": 3.937, "hse06_gap_between_levels_at_gamma_ev": 5.293, "failures": [], "structure_from_the_learned_potential": {"cubic_cell_side_angstrom": 10.92, "positions_angstrom": {"Al": [[5.146, 3.711, 6.377], [9.682, 8.215, 1.269], [3.806, 3.308, 3.768], [3.542, 5.754, 1.677]], "Hf": [[7.353, 9.62, 8.4], [2.133, 2.167, 8.687], [4.139, 0.367, 6.869], [7.725, 5.029, 4.635], [7.394, 7.942, 3.542], [5.93, 2.001, 9.234], [6.107, 0.228, 3.717], [1.315, 7.282, 0.761]], "O": [[10.408, 1.407, 3.407], [10.282, 4.213, 2.05], [4.446, 6.027, 0.23], [4.772, 1.944, 3.034], [1.535, 0.291, 9.359], [6.456, 6.592, 4.861], [7.498, 4.311, 2.508], [9.818, 4.411, 10.03], [3.219, 9.483, 6.894], [7.353, 1.493, 2.549], [7.531, 0.82, 8.68], [5.766, 0.972, 0.109], [8.04, 2.525, 0.332], [0.949, 4.41, 4.904], [2.239, 2.437, 3.525], [5.387, 2.136, 7.171], [4.364, 8.862, 10.06], [9.817, 0.354, 9.712], [1.869, 6.356, 9.89], [0.169, 2.7, 8.53], [0.256, 5.836, 7.52], [8.452, 5.558, 6.59], [2.239, 1.395, 6.799], [2.999, 7.426, 1.988], [1.762, 5.336, 1.683], [4.28, 0.46, 4.909], [8.108, 7.527, 1.565], [7.36, 0.528, 5.186], [9.068, 3.358, 4.631], [9.832, 9.948, 1.135], [9.101, 9.372, 7.565], [10.624, 1.936, 0.581], [2.172, 3.479, 10.341], [3.787, 4.026, 5.356], [5.645, 7.561, 2.315], [5.745, 9.124, 4.484], [4.243, 4.402, 2.49], [10.274, 7.037, 0.049], [7.528, 9.932, 2.774], [0.418, 10.378, 5.424], [7.272, 9.341, 10.355], [5.704, 10.02, 7.327], [6.496, 3.571, 5.318], [0.689, 7.195, 5.22], [5.311, 3.558, 10.231], [2.182, 0.81, 1.246], [0.117, 7.766, 2.337], [4.01, 1.121, 8.991], [9.801, 1.281, 6.389], [2.402, 9.677, 3.71], [2.401, 4.122, 7.903], [8.944, 6.301, 3.715], [4.511, 10.329, 2.234], [7.242, 5.9, 10.211], [6.882, 7.559, 7.961], [1.593, 9.111, 0.001], [7.724, 3.347, 8.471], [3.581, 6.794, 7.721], [3.418, 7.47, 4.979], [0.788, 8.673, 7.472], [8.771, 8.597, 4.897], [5.477, 4.913, 7.632]], "Y": [[10.827, 10.732, 7.695], [2.541, 8.347, 8.83], [2.21, 5.6, 6.197], [6.023, 7.605, 0.155], [3.879, 10.713, 10.895], [5.956, 3.065, 1.44], [8.761, 5.434, 0.792], [7.846, 2.176, 6.455], [0.128, 5.851, 3.503], [5.189, 7.868, 6.441], [1.311, 3.13, 1.43], [7.831, 0.088, 0.724], [3.882, 5.09, 9.338], [9.816, 7.466, 6.586], [0.481, 2.35, 5.221], [9.333, 10.624, 4.524]], "Zr": [[9.291, 2.391, 9.68], [4.138, 8.436, 3.314], [9.044, 2.718, 2.678], [7.301, 5.455, 8.26], [0.627, 4.853, 9.098], [1.726, 8.888, 5.544], [3.023, 0.548, 3.13], [0.41, 0.038, 0.174]]}}, "structure_relaxed_by_dft": {"cubic_cell_side_angstrom": 10.904, "positions_angstrom": {"Al": [[5.14, 3.712, 6.361], [9.666, 8.207, 1.278], [3.802, 3.309, 3.768], [3.554, 5.764, 1.684]], "Hf": [[7.343, 9.6, 8.383], [2.135, 2.157, 8.677], [4.13, 0.367, 6.858], [7.713, 5.004, 4.618], [7.376, 7.918, 3.535], [5.922, 1.993, 9.213], [6.094, 0.227, 3.708], [1.316, 7.27, 0.762]], "O": [[10.389, 1.399, 3.393], [10.275, 4.214, 2.035], [4.433, 6.034, 0.225], [4.757, 1.941, 3.031], [1.534, 0.28, 9.341], [6.451, 6.577, 4.872], [7.488, 4.3, 2.507], [9.774, 4.42, 9.987], [3.217, 9.468, 6.889], [7.334, 1.487, 2.55], [7.53, 0.82, 8.678], [5.765, 0.976, 0.11], [8.048, 2.545, 0.365], [0.945, 4.409, 4.893], [2.238, 2.441, 3.528], [5.378, 2.136, 7.154], [4.374, 8.856, 10.028], [9.802, 0.337, 9.715], [1.86, 6.345, 9.878], [0.162, 2.682, 8.536], [0.255, 5.834, 7.512], [8.447, 5.519, 6.57], [2.233, 1.396, 6.786], [2.998, 7.432, 1.985], [1.77, 5.342, 1.686], [4.28, 0.445, 4.899], [8.087, 7.524, 1.557], [7.341, 0.515, 5.191], [9.055, 3.344, 4.617], [9.82, 9.935, 1.15], [9.089, 9.367, 7.531], [10.61, 1.945, 0.578], [2.166, 3.474, 10.324], [3.775, 4.029, 5.353], [5.625, 7.514, 2.326], [5.741, 9.106, 4.48], [4.241, 4.395, 2.482], [10.259, 7.028, 0.064], [7.515, 9.91, 2.77], [0.417, 10.375, 5.417], [7.266, 9.333, 10.341], [5.702, 10.019, 7.314], [6.466, 3.55, 5.272], [0.681, 7.183, 5.205], [5.306, 3.554, 10.21], [2.184, 0.826, 1.244], [0.117, 7.761, 2.339], [4.002, 1.116, 8.976], [9.782, 1.284, 6.383], [2.397, 9.668, 3.716], [2.397, 4.108, 7.888], [8.915, 6.286, 3.68], [4.511, 10.311, 2.242], [7.219, 5.9, 10.197], [6.901, 7.55, 7.942], [1.615, 9.112, 0.017], [7.692, 3.325, 8.463], [3.576, 6.78, 7.716], [3.408, 7.449, 4.981], [0.788, 8.656, 7.46], [8.765, 8.576, 4.876], [5.48, 4.909, 7.612]], "Y": [[10.811, 10.718, 7.684], [2.534, 8.34, 8.823], [2.209, 5.602, 6.186], [6.019, 7.6, 0.163], [3.872, 10.698, 10.885], [5.947, 3.059, 1.432], [8.738, 5.423, 0.792], [7.834, 2.177, 6.432], [0.124, 5.841, 3.491], [5.187, 7.862, 6.439], [1.317, 3.134, 1.434], [7.826, 0.079, 0.724], [3.878, 5.089, 9.323], [9.786, 7.45, 6.562], [0.468, 2.349, 5.213], [9.314, 10.609, 4.522]], "Zr": [[9.274, 2.38, 9.666], [4.128, 8.429, 3.319], [9.032, 2.706, 2.643], [7.304, 5.434, 8.251], [0.623, 4.832, 9.086], [1.72, 8.875, 5.541], [3.011, 0.554, 3.13], [0.415, 0.037, 0.184]]}}, "run_times": ["melt and quench on the learned potential PET-MAD-S 1.6 (with VASP's single points, to correct its pressure), 6 runs (98 to 101 atoms): 7,860 to 15,168 s each on 4 vCPUs (AMD EPYC).", "r²SCAN+rVV10 relaxation in VASP, 6 runs (98 to 101 atoms): 376 to 578 s each on 16 vCPUs (AMD EPYC).", "r²SCAN response to a field in VASP, 4 runs (98 to 101 atoms): 1,088 to 2,977 s each on 16 vCPUs (AMD EPYC, Intel Xeon).", "r²SCAN+rVV10 force constants in VASP, 4 runs (98 to 101 atoms): 642 to 728 s each on 16 vCPUs (AMD EPYC, Intel Xeon).", "r²SCAN+rVV10 elastic constants in VASP, 6 runs (98 to 101 atoms): 696 to 1,882 s each on 16 vCPUs (AMD EPYC, Intel Xeon).", "HSE06 levels in VASP, 4 runs (98 to 101 atoms): 213 to 429 s each on 16 vCPUs (AMD EPYC, Intel Xeon).", "r²SCAN optical spectrum in VASP, 4 runs (98 to 101 atoms): 636 to 1,090 s each on 16 vCPUs (AMD EPYC, Intel Xeon)."]}